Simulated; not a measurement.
{"formula": "Ba3SrCu2", "space_group": "C2/m", "property": "magnetic moments under pressure", "method": {"name": "r²SCAN+rVV10, from cells of slightly less and more volume with the shape and atoms relaxed, at 0 K", "program": "dft", "known_error": "In our tests of r²SCAN on three strongly magnetic metals, the net moment's fall with pressure was within 12% of the measured one in two of them, but three times too small in YFe₂, and in 29 crystals whose d ln m/d ln V was 1 or more, another meta-GGA found no magnetic order in half, and typically differed by a factor of two in the rest."}, "notes": ["Its molecules, chains or layers are only weakly bound to one another, so the modulus, and any slope per GPa, is rough.", "The remaining notes are on the crystal's structure and ground state.", "r²SCAN+rVV10 can give a metal moments that are too large, or that the real one lacks, and can choose the wrong order."], "caution": "The crystal's structure or ground state is in some doubt; see the notes after the results.", "structure": {"cell": {"a": 19.877, "b": 4.422, "c": 14.473, "beta": 126.25}, "sites": [["Ba", "4i", 0.0873, 0, 0.451], ["Ba", "4i", 0.0901, 0, 0.9459], ["Ba", "4i", 0.3381, 0, 0.7383], ["Sr", "4i", 0.3368, 0, 0.2325], ["Cu", "4i", 0.2599, 0, 0.4724], ["Cu", "4i", 0.2599, 0, 0.9712]], "relaxed_in": "r²SCAN+rVV10", "starting_structure": "a calculated one from the Alexandria database"}, "values": {"log_moment_slope_with_log_volume": -0.45, "hydrostatic_bulk_modulus_GPa": 11.6}, "ground_state": {"method": "r²SCAN+rVV10", "program": "dft", "energy_above_hull_meV_per_atom": 24, "magnetic_order": "ferromagnetic"}, "notes_on_the_results": {"notes": ["With 2% less and more volume (steps of 0.02 in ln V), and the shape and atoms relaxed, in the same magnetic order, the pressure changes by +0.24 and −0.23 GPa, which is a bulk modulus of 11.6 GPa. Each 1% of volume changes a by 0.44%, b by 0.15% and c by 0.58%, and the angles too.", "The integral of the spin density's size, which is 0.32 μB per atom, changes by +0.82% when squeezed and by −1.00% when stretched, so d ln m/d ln V is −0.45. The net moment changes by +0.001 and −0.002 μB per formula unit.", "The remaining notes are on the crystal's structure and ground state.", "A distortion to a lower symmetry shifts atoms by up to 0.01 Å, which is averaged out in the structure that is given."]}, "run_times": {"this_property": ["r²SCAN+rVV10 relaxation in a fixed cell, 7 runs (24 atoms, 144 k-points, spin-polarised): from 6.6 min (2 steps) to 14 min (4 steps) on 16 vCPUs, summing to 74 min."]}}